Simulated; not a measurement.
{"formula": "Co2AuZn3", "space_group": "Cmmm", "property": "magnetocrystalline anisotropy and orbital moments", "method": {"name": "r²SCAN with spin–orbit coupling, in the projected form, by second variation, summed by tetrahedra", "program": "dft", "known_error": "On 20 ferromagnetic metals in our tests, given their measured structures and orders, it had the measured easy direction for 16 and the anisotropy constant within a factor of two for 10, but another order can reverse its sign. r²SCAN has no unique form for spins that can tilt. On 60 random magnets with small cells, in the DFT code but with smearing, older PAW data and coarser k-meshes, the spin–orbit part in its multicollinear form, which we trust less, differed from the projected form's by a median of 21%, and had the other sign for 6. In the projected form, second variation came within 10% of self-consistent runs for 56 of the 58 of those that had both."}, "notes": ["The anisotropy field is 2K/M, the magnetic hardness is √(K/μ₀M²), and the bound on the energy product is for a coercivity as large as that field.", "With so heavy an element, second variation can be a third off a self-consistent result.", "The anisotropy is for 0 K, and includes the dipolar energy. We haven't tested the orbital moments against measurements.", "An element's sites are numbered as they come in the structure.", "The remaining notes are on the crystal's structure and ground state.", "r²SCAN puts the magnetic metals Cr, Fe and Co too low in energy beside many of their compounds, so one that has been made can seem unstable, most of all where that element is among its competing phases.", "r²SCAN can give a metal moments that are too large, or that the real one lacks, and can choose the wrong order."], "caution": "The crystal's structure or ground state is in some doubt; see the notes after the results.", "structure": {"cell": {"a": 3.839, "b": 11.66, "c": 3.586}, "sites": [["Co", "4i", 0, 0.3311, 0], ["Au", "2a", 0, 0, 0], ["Zn", "2c", 0.5, 0, 0.5], ["Zn", "4j", 0, 0.1753, 0.5]], "relaxed_in": "r²SCAN", "starting_structure": "a guess, made by putting other elements into a known structure and scaling its cell"}, "values": {"anisotropy_constant_MJ_per_m3": 0.18, "anisotropy_energy_meV_per_magnetic_atom": 0.045, "easy_axis": "b", "hard_axis": "c", "direction_is_clear_of_the_k_point_error": true, "anisotropy_field_T": 1.0, "magnetic_hardness_parameter": 1.08, "bound_on_the_energy_product_kJ_per_m3": 38, "spin_magnetisation_T": 0.44, "orbital_moments_μB": {"spins along b": {"Co": 0.067, "Au": 0.0, "Zn1": 0.001}, "spins along a": {"Co": 0.066, "Au": 0.003, "Zn1": -0.002}}}, "ground_state": {"method": "r²SCAN", "program": "dft", "energy_above_hull_meV_per_atom": 77, "magnetic_order": "ferromagnetic"}, "notes_on_the_results": {"notes": ["Spin–orbit coupling is added to the collinear state by second variation. In r²SCAN the spin moments within atomic spheres are Co 1.65, Zn2 −0.03 μB.", "The easiest direction is b. Spins along a cost 0.045 meV per magnetic atom more, and along c, the hardest, 0.291. The barrier between the first two is K = 0.179 MJ/m³, to within about 0.059 from the k-points and how they are summed.", "In meV per magnetic atom, the energy along a less that along b is made of +0.064 from spin–orbit coupling in second variation with smearing, −0.015 from removing the smearing and −0.003 from the dipolar fields between the atoms (without a sample's shape). Half the change in each element's spin–orbit energy is Co −0.005, Au +0.073, Zn −0.001. That splits what two elements cause together equally between them, and would add up to the first part if second order were exact.", "Orbital moments are means over a site's atoms, projected on orthogonalised (Löwdin) atomic orbitals, in second variation, and positive where parallel to the atom's spin.", "The dipolar part is summed over the spin density of the run without spin–orbit coupling. It leaves out each atom's field on itself, taking an atom to be all the points that lie nearest to it. With touching spheres as the atoms, it would be −0.004 meV per magnetic atom, in place of −0.003.", "In its projected form, r²SCAN sees the spin density only along the direction that is being tested, so a tilt of the spins away from that direction has no exchange field.", "The finest k-mesh has 17,820 points. The directions' energies are summed on it by tetrahedra, which have no smearing but converge more slowly with the k-mesh. The density, the spin and orbital moments and the elements' shares have a Gaussian smearing of 0.1 eV. The PAW data and the cutoff, of 561 eV, are the defaults of the DFT code.", "The remaining notes are on the crystal's structure and ground state.", "The crystal's relaxation moved far from the starting structure."]}, "run_times": {"this_property": ["r²SCAN single point (6 atoms, 660 k-points, spin-polarised): 21 s on 4 vCPUs (Intel Xeon).", "NumPy and SciPy, dipolar sum over the spin density: 2 s on 4 vCPUs (Intel Xeon).", "r²SCAN single point with force-theorem magnetic anisotropy, continued from the converged state, 2 runs (6 atoms, 660 k-points, spin-polarised): 2.6 min (5,280-point k-mesh for the non-self-consistent bands) and 6.3 min (17,820-point k-mesh for the non-self-consistent bands) on 4 vCPUs (Intel Xeon).", "Together these used 37 vCPU-minutes."]}}